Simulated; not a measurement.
{"formula": "Rh4Ga3Ge", "space_group": "P4/mmm", "property": "plasma frequency and Fermi velocity", "method": {"name": "r²SCAN", "program": "The DFT code and BoltzTraP2 26.3.1", "known_error": "In our tests on 28 metals, its plasma frequencies missed the measured ones by 13% in the median and were mostly too high, most of all in the magnets Fe and FeSn, at 1.7 and 2.6 times the measured."}, "notes": ["BoltzTraP2 interpolated the bands from 1152 irreducible k-points. The sums over the Fermi surface are at 300 K, without spin–orbit coupling. The plasma frequency is Drude's, unscreened. All electrons are taken to have one mean free path λ, which isn't calculated. Correlations that make electrons heavier are left out."], "values": {"plasma_frequency_eV": 5.12, "rms_fermi_velocity_1e5_m_per_s": 6.29, "resistivity_times_mean_free_path_1e-16_ohm_m2": 12.9, "lowest_plasma_frequency_eV": 4.39, "highest_plasma_frequency_eV": 6.33, "resistivity_times_mean_free_path_along_best_axis_1e-16_ohm_m2": 8.3, "resistivity_times_mean_free_path_along_worst_axis_1e-16_ohm_m2": 17.8}, "structure": {"cell": {"a": 4.138, "c": 6.404}, "sites": [["Rh", "4i", 0, 0.5, 0.2528], ["Ga", "1a", 0, 0, 0], ["Ga", "1b", 0, 0, 0.5], ["Ga", "1c", 0.5, 0.5, 0], ["Ge", "1d", 0.5, 0.5, 0.5]], "relaxed_in": "r²SCAN", "starting_structure": "a calculated one from the Alexandria database"}, "ground_state": {"method": "r²SCAN", "program": "dft", "energy_above_hull_meV_per_atom": 77, "magnetic_order": "none"}, "notes_on_the_results": {"notes": ["The plasma frequency is 4.39 eV in the ab plane and 6.33 along c, with a root mean square of 5.12. On their own k-mesh, these sums have 0.35 states per eV and atom at the Fermi level.", "The resistivity times λ is 17.8 × 10⁻¹⁶ Ω m² in the ab plane and 8.30 along c, with a harmonic mean of 12.9."]}, "run_times": {"this_property": ["r²SCAN single point with band energies, 2 runs (8 atoms, 384 k-points): 12 s (bands at 75 k-points) and 16 s (bands at 180 k-points) on 4 vCPUs (AMD EPYC).", "r²SCAN single point with band energies, 5 runs (8 atoms, 384 k-points): from 8 s (bands at 432 k-points) to 13 s (bands at 320 k-points) on 16 vCPUs (AMD EPYC), summing to 56 s.", "BoltzTraP2, band interpolation and Boltzmann transport, 4 runs (8 atoms): from 6 s (7 bands, 75 irreducible k-points) to 14 s (8 bands, 1,152 irreducible k-points) on 4 vCPUs (AMD EPYC), summing to 36 s.", "Together these used 19 vCPU-minutes."]}}